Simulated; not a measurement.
{"formula": "Mg4RhPt2", "space_group": "R-3m", "property": "electric field gradients and quadrupole couplings", "method": {"name": "r²SCAN", "program": "dft", "known_error": "These runs use's own PAW data, which differ from the ground state's."}, "notes": ["The gradients are for atoms at rest. Vzz is the tensor's principal value of largest size. A coupling is the size of eQVzz/h, for the isotope's tabulated quadrupole moment Q (Stone, IAEA, INDC(NDS)-0833, 2021). A site's number counts its element's sites in the structure's order.", "Spin–orbit coupling is left out, which can move the gradients at and beside Pt. In our tests it moved some heavy elements' by next to nothing, and Bi's in Bi₂Se₃ by over half.", "We haven't compared a gradient at Pt with measurement, so the known error doesn't cover it."], "caution": "Some of these results are doubtful; see the notes after them.", "values": {"sites": {"Mg1": {"Vzz_1e21_V_per_m2": -1.45, "asymmetry": 0.0, "isotope": "25Mg", "quadrupole_coupling_size_MHz": 7.0, "highest_NQR_line_MHz": 2.1}, "Mg2": {"Vzz_1e21_V_per_m2": 1.38, "asymmetry": 0.0, "isotope": "25Mg", "quadrupole_coupling_size_MHz": 6.66, "highest_NQR_line_MHz": 2.0}, "Rh": {"Vzz_1e21_V_per_m2": null}, "Pt": {"Vzz_1e21_V_per_m2": 7.41, "asymmetry": 0.0, "Vzz_axis": "along c (towards a neighbouring Mg)"}}}, "structure": {"cell": {"a": 4.443, "c": 21.088}, "sites": [["Mg", "6c", 0, 0, 0.1276], ["Mg", "6c", 0, 0, 0.3809], ["Rh", "3a", 0, 0, 0], ["Pt", "6c", 0, 0, 0.2542]], "relaxed_in": "r²SCAN", "starting_structure": "a calculated one from the Alexandria database"}, "ground_state": {"method": "r²SCAN", "program": "dft", "energy_above_hull_meV_per_atom": 53, "magnetic_order": "none"}, "notes_on_the_results": {"notes": ["In 10²¹ V/m², Vzz comes out as −0.62 (asymmetry 0.00) at Rh. That isn't given as a value, since it changes much with the k-points.", "By Löwdin's projections in the DFT code, Pt's d orbitals hold 9.53 electrons, and dxy + dx²−y² − (dxz + dyz)/2 − dz² is 0.00, with z along the axis of Vzz. These counts move charge from anions to cations, so they compare only between sites with like neighbours, and to about 0.03 electron. A positive imbalance makes Vzz more positive, but uneven p orbitals, which aren't counted, often outweigh it.", "The gradient at Pt is what is left of large parts that cancel.", "At Mg1 and Mg2, a coarser mesh of k-points may change the gradient by up to a quarter, or by 0.04 × 10²¹ V/m² where it is small."]}, "run_times": {"this_property": ["r²SCAN single point with electric field gradients (7 atoms, 4,000 k-points): 60 s on 4 vCPUs (Intel Xeon).", "r²SCAN single point with electric field gradients on a coarser k-mesh as a check (7 atoms, 1,568 k-points): 53 s on 4 vCPUs (Intel Xeon).", "r²SCAN single point (7 atoms, 864 k-points): 16 s on 4 vCPUs (AMD EPYC).", "Together these used 8.6 vCPU-minutes."]}}